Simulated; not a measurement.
{"material": "amorphous SiO₂/largely crystalline HfO₂ with an oxide layer of 50% Ce and 50% Dy", "family": "dipole layers between amorphous silica and largely crystalline hafnia", "design": {"dopant": "Ce", "codopant": "Dy", "share": 50}, "added_cations_1e14_per_cm2": {"Ce": 3.63, "Dy": 3.63}, "method": "Learned potentials made this structure. NEP89 quenched the two films, and PET-MAD relaxed them, and then, with every mass set to 25 u, melted the middle of the stack at 5000 K, held it at 3200 K for 4.5 ps, cooled it to 1400 K in 9 ps and then to 100 K, and relaxed it. r²SCAN in our DFT code at 500 eV (PAW, Γ point, dipole correction) then relaxed it for up to 12 steps, towards 0.12 eV/Å. Atoms tagged 0 stayed where the potentials put them, and those tagged 2 moved as one body. The undoped stacks' and crystalline oxides' values were calculated beforehand in our DFT code, with the same PAW files. A threshold shift is the vacuum step of a blank, which is the same stack with a layer of HfO₂, less this stack's. The learned potential is poor for open 4f shells, so it melted Y in place of Dy, and only the DFT relaxation tells the two apart. There Dy is trivalent, with its 4f electrons held in the core, so their levels are left out of the gap.", "check_against_measurements": "This method missed its check: for six elements, differences between mean shifts were 0.32 V off, where 0.25 was allowed and predicting no change gives 0.44. That supports a large change's direction, and not its size. The other quantities are unchecked. No measured shift was compared for Ce. Measured with Dy alone, in other stacks: about −0.25 V from a 1 nm cap, of which an unknown share reached the interface (Van Elshocht et al., Journal of Vacuum Science and Technology B 27, 209, 2009).", "limits": "There is no silicon channel, gate metal or fixed charge, and the layer was put at the interface by hand. The potentials have no explicit long-range electrostatics. PET-MAD's energies favour large dipoles more than r²SCAN's do, so it probably exaggerates differences between layers. The slab's free faces can set its gap. The melt's height is fixed by an assumed volume for each oxide, which the added thickness mostly repeats.", "note": "This is one small glass. Its step scatters from glass to glass by 0.6 to 1.2 V, depending on the layer, so only the mean of many is a prediction. A state's shares are as our DFT code divides it among the atoms, and another division would give other shares.", "caution": "Some of these results are doubtful; see the notes after them.", "zero_of_the_shifts": "The blank only adds HfO₂ to HfO₂, which should shift nothing, yet its vacuum step lies 0.26 ± 0.05 V from that of the stack with no layer, for an unknown cause. So the zero of these shifts is unsure by about that much, and those from the blank were mostly more negative than the measured ones.", "threshold_shift_of_all_cells_V": {"mean": -0.493, "standard_error": 0.064, "cells": 121, "mean_from_the_stack_with_no_layer": -0.224}, "left_out_of_the_mean_because": "the gap was under 0.2 eV", "r2SCAN": {"vacuum_step_hafnia_less_silica_eV": 0.191, "slab_gap_eV": 0.068, "highest_filled_state_shares": {"O": 0.95, "Si": 0.0, "Hf": 0.02, "Ce": 0.01, "Dy": 0.02}, "lowest_empty_state_shares": {"O": 0.03, "Si": 0.0, "Hf": 0.0, "Ce": 0.97, "Dy": 0.0}, "threshold_shift_V": -1.783, "largest_force_left_eV_per_angstrom": 0.103, "dopants": {"Ce": {"effective_coordination_number": 5.11, "oxygen_bond_angstrom": 2.222, "share_of_its_oxygens_on_Si": 0.35, "share_of_its_oxygens_on_Hf": 0.61}, "Dy": {"effective_coordination_number": 4.99, "oxygen_bond_angstrom": 2.24, "share_of_its_oxygens_on_Si": 0.57, "share_of_its_oxygens_on_Hf": 0.43}}, "Si_O_Si_bridges": 41, "oxygens_on_one_Si": 14, "O_O_bonds": 0}, "structure_from_the_learned_potentials": {"cell_angstrom": [10.5, 10.5, 29.0], "elements": "O O O Si O Si O Si O O O Si Si O Si O Si O O Si O O O Si Si O O O Si Si O Si O Si O Si O Si O Si O O Si O Si O O O O Si O O O O O O O O O O Si O Si O Si O O O O O Si O O O O O Hf O Hf Hf Hf Hf O O O O Hf O O Hf O O Hf O O Hf O O Hf O O O Hf O O O O Hf O Hf Hf O O O Hf O Hf O Hf O Hf O O Hf O O O O O O O O O O Hf Hf O Hf O Hf O O Hf O O Ce O O Dy Dy O Dy O Ce O O Ce O O O Ce O O Dy O O", "tags": "0001011001011100000101101101110001101010100110110100101011000011010100011111211122112121222222122211211121212212221112121112222121121121221221121111111111111111111111", "positions_angstrom": [[5.747, 2.725, 7.509], [1.735, 3.892, 5.54], [0.318, 4.396, 7.687], [6.4, 2.884, 9.013], [6.294, 5.914, 7.369], [5.822, 1.547, 13.934], [2.418, 4.293, 9.555], [0.259, 4.372, 6.059], [9.318, 0.576, 5.278], [8.819, 3.207, 11.925], [5.131, 6.697, 5.273], [9.673, 9.539, 10.414], [0.942, 4.829, 9.145], [1.817, 0.167, 12.225], [8.843, 1.992, 5.939], [10.344, 5.91, 5.656], [7.461, 5.685, 8.471], [9.013, 8.357, 5.918], [1.593, 8.544, 7.642], [6.856, 8.1, 10.411], [6.5, 4.325, 5.318], [5.734, 8.908, 9.513], [1.178, 8.267, 13.316], [5.953, 2.95, 5.92], [1.591, 8.011, 9.142], [6.414, 8.183, 11.914], [3.918, 0.04, 8.505], [10.384, 4.522, 10.307], [2.567, 7.28, 13.348], [4.307, 8.988, 8.822], [9.634, 3.344, 5.449], [9.035, 6.769, 6.12], [1.346, 0.962, 8.311], [2.015, 1.776, 12.559], [4.667, 0.421, 14.171], [6.416, 5.857, 5.74], [0.476, 8.729, 10.01], [2.049, 9.017, 6.16], [7.017, 1.623, 9.728], [10.226, 0.905, 8.342], [6.992, 6.563, 9.775], [4.352, 7.884, 7.612], [3.193, 3.701, 6.268], [1.338, 6.439, 9.103], [10.299, 3.826, 11.826], [0.735, 9.336, 5.302], [3.097, 8.32, 9.739], [5.708, 5.445, 20.034], [9.304, 1.963, 7.508], [4.688, 3.087, 11.586], [8.743, 6.346, 7.693], [9.842, 10.011, 7.615], [7.26, 5.26, 18.037], [4.4, 3.028, 5.355], [8.276, 8.859, 10.071], [3.531, 5.275, 6.749], [5.164, 3.396, 10.018], [0.816, 2.524, 11.784], [7.236, 1.981, 5.604], [2.794, 10.474, 6.267], [9.833, 9.723, 6.015], [7.792, 6.409, 5.165], [0.686, 9.781, 12.923], [0.083, 10.312, 14.3], [3.943, 6.858, 6.375], [9.704, 0.607, 9.866], [7.516, 4.09, 8.788], [2.612, 6.686, 11.836], [2.828, 7.73, 5.562], [3.059, 2.506, 7.39], [2.815, 0.906, 7.62], [3.963, 7.977, 13.818], [4.051, 5.256, 18.004], [7.417, 10.445, 18.161], [1.971, 0.461, 16.755], [0.205, 4.774, 13.024], [0.499, 5.615, 23.405], [9.287, 5.554, 19.696], [9.775, 8.478, 15.189], [0.506, 1.505, 19.798], [2.25, 8.28, 22.3], [7.498, 5.616, 23.405], [0.498, 8.285, 18.356], [9.415, 0.256, 19.665], [7.5, 6.868, 21.821], [7.512, 7.922, 18.178], [9.248, 8.279, 22.303], [2.256, 5.479, 19.872], [7.497, 4.144, 22.017], [5.746, 3.028, 22.307], [0.498, 9.394, 22.017], [9.247, 4.468, 23.832], [7.5, 0.364, 23.411], [7.496, 1.618, 21.829], [10.086, 6.657, 15.696], [0.499, 0.363, 23.411], [5.753, 9.716, 23.832], [2.248, 4.466, 23.834], [2.267, 3.993, 18.334], [2.28, 2.783, 20.13], [7.501, 9.397, 22.014], [5.715, 2.743, 20.186], [7.491, 6.578, 19.684], [0.551, 2.533, 18.12], [5.743, 1.66, 23.783], [9.193, 7.998, 20.196], [2.247, 6.908, 23.772], [0.553, 6.682, 19.634], [5.748, 6.911, 23.774], [3.997, 5.616, 23.403], [5.727, 4.035, 18.58], [3.995, 4.143, 22.015], [9.246, 9.715, 23.835], [9.25, 1.658, 23.783], [2.348, 9.282, 18.11], [2.323, 3.517, 16.329], [5.798, 9.223, 18.365], [2.246, 1.656, 23.785], [9.081, 9.189, 18.452], [5.746, 4.47, 23.829], [4.008, 1.283, 19.669], [5.765, 8.012, 20.106], [5.506, 8.504, 16.202], [2.246, 3.026, 22.31], [0.498, 6.867, 21.819], [3.999, 6.868, 21.819], [2.251, 9.714, 23.83], [7.308, 2.695, 18.171], [9.251, 6.909, 23.777], [9.223, 2.734, 20.154], [2.306, 8.015, 20.148], [0.498, 1.616, 21.828], [2.405, 6.159, 14.505], [4.184, 10.5, 17.959], [9.246, 3.028, 22.308], [3.956, 6.594, 19.755], [3.995, 1.617, 21.827], [5.751, 8.28, 22.3], [3.986, 7.954, 18.248], [4.001, 0.363, 23.41], [4.003, 9.396, 22.016], [4.083, 2.661, 18.15], [7.48, 1.371, 19.661], [0.498, 4.143, 22.017], [4.367, 4.596, 12.047], [9.196, 4.059, 17.979], [1.95, 1.984, 14.166], [8.043, 8.444, 14.505], [6.062, 9.025, 13.97], [0.203, 1.353, 15.902], [2.349, 8.308, 16.318], [0.657, 4.911, 15.107], [5.875, 2.354, 12.432], [3.736, 5.734, 10.416], [9.717, 3.358, 15.999], [5.717, 0.212, 19.946], [3.928, 7.136, 16.062], [9.708, 9.874, 16.661], [2.128, 0.256, 19.592], [3.401, 2.149, 11.787], [3.581, 1.699, 15.963], [5.48, 2.578, 15.13], [0.691, 5.265, 17.942], [7.963, 1.402, 11.656], [7.169, 0.671, 13.671], [9.784, 9.793, 12.006]]}, "structure_after_r2SCAN": {"cell_angstrom": [10.5, 10.5, 29.0], "elements": "O O O Si O Si O Si O O O Si Si O Si O Si O O Si O O O Si Si O O O Si Si O Si O Si O Si O Si O Si O O Si O Si O O O O Si O O O O O O O O O O Si O Si O Si O O O O O Si O O O O O Hf O Hf Hf Hf Hf O O O O Hf O O Hf O O Hf O O Hf O O Hf O O O Hf O O O O Hf O Hf Hf O O O Hf O Hf O Hf O Hf O O Hf O O O O O O O O O O Hf Hf O Hf O Hf O O Hf O O Ce O O Dy Dy O Dy O Ce O O Ce O O O Ce O O Dy O O", "tags": "0001011001011100000101101101110001101010100110110100101011000011010100011111211122112121222222122211211121212212221112121112222121121121221221121111111111111111111111", "positions_angstrom": [[5.747, 2.725, 7.509], [1.735, 3.892, 5.54], [0.318, 4.396, 7.687], [6.417, 2.876, 9.004], [6.294, 5.914, 7.369], [5.865, 1.58, 13.905], [2.408, 4.241, 9.537], [0.259, 4.372, 6.059], [9.318, 0.576, 5.278], [8.85, 3.171, 11.88], [5.131, 6.697, 5.273], [9.668, 9.509, 10.374], [0.945, 4.823, 9.135], [1.782, 0.162, 12.04], [8.843, 1.992, 5.939], [10.344, 5.91, 5.656], [7.461, 5.685, 8.471], [9.013, 8.357, 5.918], [1.593, 8.544, 7.642], [6.869, 8.103, 10.389], [6.5, 4.325, 5.318], [5.73, 8.893, 9.503], [1.223, 8.274, 13.185], [5.953, 2.95, 5.92], [1.609, 7.99, 9.133], [6.469, 8.195, 11.895], [3.918, 0.04, 8.505], [10.37, 4.579, 10.282], [2.581, 7.287, 13.27], [4.306, 8.99, 8.822], [9.634, 3.344, 5.449], [9.035, 6.769, 6.12], [1.346, 0.962, 8.311], [2.031, 1.756, 12.421], [4.709, 0.447, 14.071], [6.416, 5.857, 5.74], [0.452, 8.661, 9.976], [2.049, 9.017, 6.16], [7.029, 1.607, 9.704], [10.226, 0.905, 8.342], [6.99, 6.559, 9.77], [4.352, 7.884, 7.612], [3.193, 3.701, 6.268], [1.424, 6.409, 9.06], [10.312, 3.831, 11.785], [0.735, 9.336, 5.302], [3.101, 8.322, 9.737], [5.617, 5.414, 19.855], [9.304, 1.963, 7.508], [4.712, 3.057, 11.546], [8.743, 6.346, 7.693], [9.842, 10.011, 7.615], [7.163, 5.254, 17.858], [4.4, 3.028, 5.355], [8.269, 8.86, 9.99], [3.531, 5.275, 6.749], [5.183, 3.409, 9.99], [0.868, 2.568, 11.647], [7.236, 1.981, 5.604], [2.794, 10.474, 6.267], [9.833, 9.723, 6.015], [7.792, 6.409, 5.165], [0.706, 9.778, 12.826], [0.139, 10.339, 14.197], [3.943, 6.858, 6.375], [9.72, 0.589, 9.86], [7.516, 4.09, 8.788], [2.609, 6.649, 11.753], [2.828, 7.73, 5.562], [3.059, 2.506, 7.39], [2.815, 0.906, 7.62], [3.985, 7.978, 13.672], [3.963, 5.248, 17.791], [7.346, 10.446, 18.002], [1.931, 0.459, 16.614], [0.215, 4.783, 12.97], [0.418, 5.591, 23.218], [9.209, 5.54, 19.494], [9.805, 8.568, 15.129], [0.424, 1.47, 19.625], [2.169, 8.255, 22.114], [7.417, 5.592, 23.218], [0.419, 8.266, 18.155], [9.326, 0.234, 19.545], [7.419, 6.844, 21.635], [7.456, 7.923, 18.004], [9.167, 8.255, 22.116], [2.179, 5.451, 19.69], [7.416, 4.12, 21.831], [5.665, 3.004, 22.12], [0.417, 9.37, 21.831], [9.166, 4.444, 23.646], [7.419, 0.339, 23.224], [7.415, 1.593, 21.643], [10.097, 6.733, 15.556], [0.418, 0.338, 23.225], [5.672, 9.692, 23.646], [2.168, 4.441, 23.648], [2.171, 3.962, 18.169], [2.185, 2.758, 19.944], [7.42, 9.372, 21.827], [5.626, 2.718, 19.998], [7.408, 6.564, 19.501], [0.458, 2.501, 17.938], [5.662, 1.636, 23.597], [9.13, 7.971, 20.007], [2.166, 6.884, 23.586], [0.469, 6.661, 19.442], [5.667, 6.886, 23.588], [3.916, 5.591, 23.216], [5.643, 4.02, 18.402], [3.914, 4.118, 21.828], [9.165, 9.69, 23.649], [9.169, 1.634, 23.597], [2.28, 9.245, 17.945], [2.202, 3.445, 16.165], [5.739, 9.217, 18.211], [2.165, 1.631, 23.599], [9.013, 9.201, 18.312], [5.665, 4.446, 23.642], [3.931, 1.264, 19.505], [5.69, 7.98, 19.92], [5.473, 8.534, 16.068], [2.165, 3.001, 22.123], [0.417, 6.843, 21.633], [3.918, 6.844, 21.633], [2.17, 9.689, 23.644], [7.216, 2.682, 18.0], [9.17, 6.884, 23.59], [9.142, 2.724, 19.951], [2.229, 7.992, 19.938], [0.417, 1.591, 21.641], [2.418, 6.148, 14.397], [4.119, 10.491, 17.781], [9.165, 3.003, 22.122], [3.876, 6.569, 19.584], [3.914, 1.592, 21.641], [5.67, 8.255, 22.114], [3.925, 7.935, 18.072], [3.92, 0.338, 23.224], [3.922, 9.371, 21.83], [3.992, 2.648, 17.98], [7.398, 1.362, 19.498], [0.417, 4.118, 21.831], [4.348, 4.562, 12.022], [9.092, 4.024, 17.828], [1.979, 1.936, 14.016], [8.074, 8.521, 14.446], [6.078, 9.059, 13.936], [0.198, 1.446, 15.782], [2.325, 8.311, 16.127], [0.621, 4.953, 15.079], [5.914, 2.367, 12.384], [3.722, 5.679, 10.392], [9.647, 3.404, 15.824], [5.634, 0.188, 19.778], [3.925, 7.083, 15.954], [9.693, 9.99, 16.566], [2.048, 0.238, 19.399], [3.442, 2.096, 11.668], [3.552, 1.641, 15.856], [5.495, 2.611, 15.079], [0.633, 5.255, 17.73], [7.984, 1.366, 11.639], [7.213, 0.711, 13.642], [9.77, 9.738, 11.963]]}, "notes_on_the_results": {"known_limit": "Where our DFT code holds a lanthanide's 4f shell in the core, it uses pslibrary's PAW files with an added f projector. That projector was set by agreement with VASP, so a repeat in VASP isn't wholly independent. "}, "run_times": ["melt and quench of 2 cells with the learned potential PET-MAD, 64 runs (166 atoms): 2,069 to 6,482 s each on 4 vCPUs (AMD EPYC, Intel Xeon).", "r²SCAN relaxation in our DFT code, 128 runs (166 atoms): 449 to 12,205 s each on 16 vCPUs (AMD EPYC, Intel Xeon).", "HSE06 single point in our DFT code, 3 runs (166 atoms): 586 to 864 s each on 16 vCPUs (AMD EPYC, Intel Xeon)."]}